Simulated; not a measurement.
{"title": "On bare β-Ga₂O₃(010), one Ga atom takes 3 Cl and then 1 CH₃CN", "sort": "ligand addition", "process": "A model of a step in thermal atomic layer etching. Materials and reagents are varied systematically, so this pair needn't be a known or workable etch.", "surface": "bare β-Ga₂O₃(010). The reacting atom is one of the top Ga atoms, chosen for its low coordination. It starts with 3 O as neighbours.", "notation": "Each energy is that of its equation's right side less the left, so it's negative where energy is released. What isn't in square brackets is a gas.", "series": [{"series": "On oxides, a metal atom takes 3 Cl and then 1 CH₃CN", "what_changes": "the surface", "here": "bare β-Ga₂O₃(010)"}, {"series": "On bare β-Ga₂O₃(010), one Ga atom takes 3 Cl and then 1 of a neutral base", "what_changes": "the ligand", "here": "CH₃CN"}, {"series": "On bare β-Ga₂O₃(010), one Ga atom takes 3 Cl and then one CH₃CN after another", "what_changes": "their number", "here": 1}], "method": {"slab": "The slab was cut from the bulk crystal, with 6 planes, of which the lowest 2 are held. Its back is bare and relaxed. For this record DFT relaxed all but the 40 held atoms of the slab's 120 (Ga₄₈O₇₂), in a periodic cell of 11.59 by 12.21 Å at 104° (1.37 nm²) that is 27.5 Å high.", "dft": "Plane-wave PAW DFT in our DFT code, with a cutoff of 570 eV (around which the plane waves fade out), the Γ point alone, Gaussian smearing of 0.02 eV and a dipole correction. Each gas is one molecule in a box, at the same cutoff. Structures were converged on r²SCAN+rVV10's own forces, to 0.03 eV/Å unless a doubt says otherwise, by our optimiser, in which a learned potential only chooses the next point. Each energy is then a single point with a search for lower electronic states, magnetic ones included. The values in HSE06-D3(BJ), rev-vdW-DF2, RPBE and ωB97M-V are such single points on r²SCAN+rVV10's structures, and not those methods' own minima or saddles. RPBE has no dispersion term, so can put a state that dispersion binds, as it does a large adsorbed molecule, far too high.", "search": "Each changed surface was searched with the potential PET-MAD-S 1.6, learned from r²SCAN without spin, with D3(BJ) added, in 576 to 864 relaxations from random starts, short hot dynamics, ligands placed anew, hops of anions and hops of protons. Only forms in which every ligand is whole and bonded to the reacting atom, and no other metal atom has moved by over 1.6 Å, were counted. Those counts include a deeper search, from new starts and with more moves of anions, for the surface with 3 Cl on its Ga atom and 3 H on its O atoms, the surface with 3 Cl and 1 CH₃CN on its Ga atom and 3 H on its O atoms and the surface without its Ga atom and with 3 H in its place. Some of its starts had the Cl and OH where other ligands' searches had put them. The vacancy was also searched without the limit on moves, which gained 0.1 eV at most. Molecules' shapes and spins were searched with the learned potential OrbMol-v2. DFT relaxed the lowest one or few of each, and its own lowest is given. A lower form may exist.", "crystal": "The bulk crystal is Ga₂O₃ in the space group C2/m, relaxed in r²SCAN+rVV10, with a 7×7×4 mesh of k-points."}, "known_errors": ["This sort of step hasn't been checked against measurements on surfaces.", "A search with twice the effort and another seed led DFT to a form of one of the changed surfaces over 0.1 eV lower in 11 of 46 repeated cases (by up to 1.33 eV). Those repeats were made without any deeper search. On halides, slabs with 1.5 to 2.1 times the atoms changed 12 cases' energies by 0.076 eV on average (2.1% of their mean size), and by at most 0.22. VASP, on the same structures and where it found the same total moments, changed 26 cases' energies by 0.035 eV on average (1.3% of their mean size), and by at most 0.18. A finer k-mesh changed 24 cases' energies by 0.007 eV on average (0.2% of their mean size), and by at most 0.08.", "With two or more ligands on the atom, one search alone can miss a far lower form. ", "Molecules and crystals passed our check of the changes between like cases, against measured or tabulated enthalpies, which include the vibrations that these energies lack. r²SCAN+rVV10's mean errors, with their shares of the enthalpies' mean size, were 0.17 eV (5%) for 19 sublimations of halides, 0.10 eV (9%) for 13 gaseous dimers and adducts, 0.31 eV (33%) for 9 gas reactions that each exchange two to four F for Cl (half of it from InF₃ alone) and 0.33 eV (35%) for 4 reactions that form gaseous acetylacetonates. In the first two groups its values mostly lie above the enthalpies. On r²SCAN+rVV10's structures the four shares were 4, 8, 50 and 52% in HSE06-D3(BJ); 11, 10, 39 and 46% in rev-vdW-DF2; 43, 42, 41 and 53% in RPBE; 4, 5, 35 and 24% in ωB97M-V.", "Energies are electronic ones, extrapolated to no smearing, with no zero-point, thermal or entropy terms and no spin–orbit coupling. They hold for this slab and coverage, and the slab's size wasn't varied for this case.", "These are differences between minima. No barrier was calculated, nor any decomposition of the ligands, and each gas is the one written molecule, though some would condense or form larger ones."], "values": [{"quantity": "energy to take up the last ligand", "definition": "[the surface with 3 Cl on its Ga atom and 3 H on its O atoms] + CH₃CN → [the surface with 3 Cl and 1 CH₃CN on its Ga atom and 3 H on its O atoms]", "eV": {"r²SCAN+rVV10": -0.26, "HSE06-D3(BJ)": -0.28, "rev-vdW-DF2": -0.27, "RPBE": 0.06, "ωB97M-V": -0.23}, "agreement": "The 4 methods with dispersion agree on the sign, and span 0.05 eV, or 19% of r²SCAN+rVV10's value. RPBE, without dispersion, has the opposite sign to r²SCAN+rVV10."}, {"quantity": "energy for the atom to leave with its ligands", "definition": "[the surface with 3 Cl and 1 CH₃CN on its Ga atom and 3 H on its O atoms] → [the surface without its Ga atom and with 3 H in its place] + GaCl₃(CH₃CN)", "eV": {"r²SCAN+rVV10": 3.08, "HSE06-D3(BJ)": 3.15, "rev-vdW-DF2": 2.59, "RPBE": 1.06, "ωB97M-V": 3.0}, "agreement": "The 4 methods with dispersion agree on the sign, and span 0.56 eV, or 18% of r²SCAN+rVV10's value. RPBE, without dispersion, has the same sign as r²SCAN+rVV10."}, {"quantity": "energy of the whole removal from this site", "definition": "[the starting surface] + 3 HCl + CH₃CN → [the surface without its Ga atom and with 3 H in its place] + GaCl₃(CH₃CN)", "eV": {"r²SCAN+rVV10": -4.91, "HSE06-D3(BJ)": -4.92, "rev-vdW-DF2": -4.55, "RPBE": -4.54, "ωB97M-V": -4.81}, "agreement": "The 4 methods with dispersion agree on the sign, and span 0.37 eV, or 8% of r²SCAN+rVV10's value. RPBE, without dispersion, has the same sign as r²SCAN+rVV10."}, {"quantity": "energy of the whole removal from the bulk crystal", "definition": "[one Ga atom's share of the bulk crystal] + 3 HCl + CH₃CN → GaCl₃(CH₃CN) + 1.5 H₂O", "eV": {"r²SCAN+rVV10": -0.93, "HSE06-D3(BJ)": -1.04, "rev-vdW-DF2": -1.02, "RPBE": -1.62, "ωB97M-V": -0.88}, "agreement": "The 4 methods with dispersion agree on the sign, and span 0.16 eV, or 17% of r²SCAN+rVV10's value. RPBE, without dispersion, has the same sign as r²SCAN+rVV10."}], "notes": ["In the search for the surface with 3 Cl on its Ga atom and 3 H on its O atoms, the learned potential met a form 0.38 eV below its own lowest, in which a ligand was no longer bonded to the reacting atom, and which DFT didn't calculate. That form was passed over, so the state may be metastable.", "With 3 Cl, 1 of the surface's own O has changed site. That state's energy includes this, on which the methods can differ much.", "With 3 Cl, the Ga atom has moved 3.7 Å from its site, and is already partly removed.", "In the search for the surface with 3 Cl and 1 CH₃CN on its Ga atom and 3 H on its O atoms, the learned potential met a form 1.19 eV below its own lowest, in which a ligand was no longer bonded to the reacting atom, and which DFT didn't calculate (DFT met a form 0.25 eV lower in which a ligand was no longer bonded to the reacting atom). That form was passed over, so the state may be metastable.", "With 3 Cl and 1 CH₃CN, 1 of the surface's own O has changed site. That state's energy includes this, on which the methods can differ much.", "With 3 Cl and 1 CH₃CN, the Ga atom has moved 2.8 Å from its site, and is already partly removed.", "Around the vacancy, 1 of the surface's own O has changed site. That state's energy includes this, on which the methods can differ much."], "states": {"about": "All of these are r²SCAN+rVV10's, unless a key names another method. An atom's number is its place in the cell, and a bonded neighbour is any atom within about 1.3 times the sum of the covalent radii. A slab's gap and edges are those of the whole thin slab at its k-points, surface states and underside included, so they aren't the material's own. Where a molecule has no bound empty level, its LUMO is a state of its box. The dipole is the whole cell's, and is positive where its positive end is on top. Numbers differ from state to state. Positions are those of the reacting atom, its ligands and their bonded neighbours, or of the atoms around a vacancy, with the vacuum along +z.", "each": [{"state": "the starting surface", "formula": "Ga₄₈O₇₂", "bonded_neighbours_Å": {"Ga104": "O111 1.73, O116 1.79, O98 1.83"}, "bonds_that_tie_it_to_the_surface_Å": {"Ga104": [1.73, 1.79, 1.83]}, "bader_charges_e": {"Ga104": 1.85}, "gap_eV": {"r²SCAN+rVV10": 1.92, "HSE06-D3(BJ)": 3.11}, "band_edges_from_the_vacuum_eV": {"r²SCAN+rVV10": {"highest_filled": -6.41, "lowest_empty": -4.48}, "HSE06-D3(BJ)": {"highest_filled": -7.19, "lowest_empty": -4.08}}, "dipole_e_Å": 0.0}, {"state": "the surface with 3 Cl on its Ga atom and 3 H on its O atoms", "formula": "Ga₄₈H₃O₇₂Cl₃", "other_starts_relaxed_by_dft_lie_higher_by_eV": [0.0, 0.07, 1.61, 1.69, 1.82, 1.85], "bonded_neighbours_Å": {"Ga104": "O112 1.86, O116 1.97, Cl126 2.23, Cl125 2.30, Cl123 2.35", "H121": "O111 0.97", "H122": "O98 0.97", "H124": "O118 1.02"}, "bonds_that_tie_it_to_the_surface_Å": {"Ga104": [1.86, 1.97]}, "ligands'_bonds_to_metal_atoms_Å": ["Cl: Cl123–Ga103 2.58, Cl123–Ga104 2.35", "Cl: Cl125–Ga102 2.33, Cl125–Ga104 2.30", "Cl: Cl126–Ga104 2.23, Cl126–Ga108 2.65"], "rise_from_its_starting_place_Å": 1.65, "bader_charges_e": {"Ga104": 1.8, "Cl123": -0.63, "Cl125": -0.58, "Cl126": -0.59, "sum over the ligands": -1.79}, "gap_eV": {"r²SCAN+rVV10": 2.03, "HSE06-D3(BJ)": 3.22}, "dipole_e_Å": -0.04}, {"state": "the surface with 3 Cl and 1 CH₃CN on its Ga atom and 3 H on its O atoms", "formula": "Ga₄₈C₂H₆NO₇₂Cl₃", "other_starts_relaxed_by_dft_lie_higher_by_eV": [0.04, 0.12, 0.25], "bonded_neighbours_Å": {"Ga104": "O116 1.82, N125 1.99, Cl132 2.14, Cl123 2.44, Cl131 2.47", "H121": "O111 0.97", "H122": "O98 0.99", "H124": "O118 1.03"}, "bonds_that_tie_it_to_the_surface_Å": {"Ga104": [1.82]}, "ligands'_bonds_to_metal_atoms_Å": ["Cl: Cl123–Ga102 2.25, Cl123–Ga104 2.44", "CH₃CN: N125–Ga104 1.99", "Cl: Cl131–Ga104 2.47, Cl131–Ga108 2.32", "Cl: Cl132–Ga104 2.14"], "rise_from_its_starting_place_Å": 2.19, "bader_charges_e": {"Ga104": 1.83, "Cl123": -0.61, "N125": -1.41, "Cl131": -0.62, "Cl132": -0.58, "sum over the ligands": -1.71}, "gap_eV": {"r²SCAN+rVV10": 2.0, "HSE06-D3(BJ)": 3.19}, "band_edges_from_the_vacuum_eV": {"r²SCAN+rVV10": {"highest_filled": -5.78, "lowest_empty": -3.78}, "HSE06-D3(BJ)": {"highest_filled": -6.59, "lowest_empty": -3.4}}, "dipole_e_Å": 0.48}, {"state": "CH₃CN", "formula": "C₂H₃N", "bader_charges_e": {"N1": -1.26}}, {"state": "the surface without its Ga atom and with 3 H in its place", "formula": "Ga₄₇H₃O₇₂", "other_starts_relaxed_by_dft_lie_higher_by_eV": [0.09, 0.23], "bonded_neighbours_Å": {"H120": "O98 0.98", "H121": "O110 0.97", "H122": "O115 0.97", "O98": "H120 0.98, Ga64 1.88, Ga88 1.96", "O115": "H122 0.97, Ga107 1.87, Ga86 2.17", "Ga85": "O99 1.89, O71 1.91, O93 1.95, O75 1.95, O114 1.97", "Ga88": "O109 1.82, O70 1.94, O98 1.96, O96 1.98, O113 2.21", "Ga86": "O111 1.84, O72 1.92, O94 2.00, O100 2.02, O115 2.17", "Ga101": "O109 1.77, O112 1.84, O99 1.89, O110 1.98", "O110": "H121 0.97, Ga103 1.92, Ga101 1.98", "Ga103": "O111 1.78, O97 1.87, O114 1.88, O110 1.92"}, "gap_eV": {"r²SCAN+rVV10": 1.98, "HSE06-D3(BJ)": 3.16}, "dipole_e_Å": 0.21}, {"state": "GaCl₃(CH₃CN)", "formula": "GaC₂H₃NCl₃", "bonded_neighbours_Å": {"Ga1": "N5 2.05, Cl4 2.14, Cl2 2.14, Cl3 2.14"}, "bader_charges_e": {"Ga1": 1.71, "Cl2": -0.6, "Cl3": -0.6, "Cl4": -0.6, "N5": -1.37}, "homo_lumo_gap_eV": {"r²SCAN+rVV10": 5.18, "HSE06-D3(BJ)": 6.27}}, {"state": "HCl", "formula": "HCl", "bonded_neighbours_Å": {"H1": "Cl2 1.28"}, "bader_charges_e": {"H1": 0.29, "Cl2": -0.29}}, {"state": "H₂O", "formula": "H₂O", "bonded_neighbours_Å": {"H1": "O2 0.96"}, "bader_charges_e": {"H1": 0.57, "O2": -1.14}}]}, "run_times": ["r²SCAN+rVV10 relaxation in our DFT code, with the learned potential PET-MAD choosing the steps, 19 runs (120 to 132 atoms): 52 to 272 s each on 16 vCPUs (AMD EPYC, Intel Xeon).", "r²SCAN+rVV10 single point in our DFT code, with a search for lower electronic states, 19 runs (120 to 132 atoms): 66 to 282 s each on 16 vCPUs (AMD EPYC, AMD EPYC 9755, Intel Xeon, Intel Xeon 6975P-C, Intel Xeon Platinum 8488C).", "search for low forms with the learned potential PET-MAD and D3(BJ), 23 runs (122 to 150 atoms): 727 to 3,601 s each on 16 vCPUs (AMD EPYC, Intel Xeon).", "search for low forms with the learned potential PET-MAD and D3(BJ) (120 atoms): 2,287 s on 32 vCPUs (AMD EPYC).", "rev-vdW-DF2 single point in our DFT code, with a search for lower electronic states, 5 runs (120 to 132 atoms): 42 to 122 s each on 16 vCPUs (AMD EPYC, Intel Xeon).", "RPBE single point in our DFT code, with a search for lower electronic states, 5 runs (120 to 132 atoms): 30 to 58 s each on 16 vCPUs (AMD EPYC, Intel Xeon).", "HSE06-D3(BJ) single point in our DFT code, with a search for lower electronic states, 2 runs (120 to 122 atoms): 12 to 14 s each on one H200.", "ωB97M-V single point in our DFT code, with a search for lower electronic states, 2 runs (120 to 122 atoms): 27 to 41 s each on one H200.", "HSE06-D3(BJ) single point in our DFT code, with a search for lower electronic states, 2 runs (126 to 132 atoms): 364 to 613 s each on 16 vCPUs (AMD EPYC, Intel Xeon).", "ωB97M-V single point in our DFT code, with a search for lower electronic states, 2 runs (126 to 132 atoms): 1,811 to 2,115 s each on 16 vCPUs (Intel Xeon).", "search for a molecule's low forms with the learned potential OrbMol-v2, 4 runs (2 to 10 atoms): 8 to 17 s each on 8 vCPUs (AMD EPYC).", "r²SCAN+rVV10 relaxation of a molecule in our DFT code, with the learned potential OrbMol-v2 choosing the steps, 4 runs (2 to 10 atoms): 13 to 33 s each on 16 vCPUs (AMD EPYC).", "r²SCAN+rVV10 single point of a molecule in our DFT code, with a search for lower electronic states, 4 runs (2 to 10 atoms): 32 to 202 s each on 8 vCPUs (AMD EPYC, Intel Xeon).", "rev-vdW-DF2 single point of a molecule in our DFT code, with a search for lower electronic states, 4 runs (2 to 10 atoms): 18 to 62 s each on 8 vCPUs (AMD EPYC, AMD EPYC 9755).", "RPBE single point of a molecule in our DFT code, with a search for lower electronic states, 4 runs (2 to 10 atoms): 9 to 29 s each on 8 vCPUs (AMD EPYC, AMD EPYC 9755).", "HSE06-D3(BJ) single point of a molecule in our DFT code, with a search for lower electronic states, 3 runs (2 to 6 atoms): 17 to 26 s each on 8 vCPUs (AMD EPYC).", "a run of our DFT code that needed more memory (6 atoms): 226 s on 8 vCPUs (Intel Xeon).", "ωB97M-V single point of a molecule in our DFT code, with a search for lower electronic states (6 atoms): 77 s on 16 vCPUs (AMD EPYC).", "ωB97M-V single point in our DFT code, with a search for lower electronic states (122 atoms): 35 s on one H100.", "HSE06-D3(BJ) single point of a molecule in our DFT code, with a search for lower electronic states (10 atoms): 11 s on one H100.", "ωB97M-V single point of a molecule in our DFT code, with a search for lower electronic states (10 atoms): 20 s on one H100.", "ωB97M-V single point of a molecule in our DFT code, with a search for lower electronic states, 2 runs (2 to 3 atoms): 60 to 66 s each on 8 vCPUs (AMD EPYC).", "HSE06-D3(BJ) single point in our DFT code, with a search for lower electronic states (122 atoms): 21 s on one H100.", "r²SCAN+rVV10 single point of the bulk crystal in our DFT code, with a search for lower electronic states (10 atoms): 12 s on 16 vCPUs (AMD EPYC).", "rev-vdW-DF2 single point of the bulk crystal in our DFT code, with a search for lower electronic states (10 atoms): 10 s on 16 vCPUs (AMD EPYC).", "RPBE single point of the bulk crystal in our DFT code, with a search for lower electronic states (10 atoms): 10 s on 16 vCPUs (AMD EPYC).", "HSE06-D3(BJ) single point of the bulk crystal in our DFT code, with a search for lower electronic states (10 atoms): 19 s on one H100.", "ωB97M-V single point of the bulk crystal in our DFT code, with a search for lower electronic states (10 atoms): 25 s on one H100."]}